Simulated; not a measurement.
{"formula": "InAlAs2", "space_group": "P-4m2", "property": "dielectric response", "method": {"name": "r²SCAN perturbation theory for the field, and r²SCAN+rVV10 finite displacements for the vibrations, at 0 K", "program": "dft", "known_error": "In our tests against measurements, in r²SCAN, electronic permittivities of main-group and closed-shell compounds were typically 4% too high (65 crystals), and static ones under 20 were 4% off (85, mostly measured at room temperature)."}, "notes": ["In our tests on crystals that have gaps under 1.5 eV and no Pb or Bi, the electronic permittivity was up to 40% off.", "The indices and the reflectance, at normal incidence, hold well below the gap and above the vibrations, and the polarisability is by Clausius and Mossotti's relation. A single permittivity is a mean over directions, and the single index and the reflectance follow from the mean electronic permittivity. The principal indices are listed lowest first, and the birefringence is their spread.", "Tensors have x along a and y in the plane of a and b, and a Born tensor is that of the atom at its site's listed position, with a row for each direction of the field.", "The listed frequencies are harmonic, at Γ and transverse, with each degenerate set given once. Stability away from Γ wasn't calculated.", "The static permittivity is for a cell that keeps its shape, so it leaves out any part from a piezoelectric strain.", "The remaining notes are on the crystal's structure and ground state.", "The gap in r²SCAN+rVV10 is typically 20 to 30% too narrow, by our tests."], "caution": "Some of these results are doubtful; see the notes after them.", "values": {"static_permittivity": 12.2, "electronic_permittivity": 9.79, "ionic_permittivity": 2.42, "refractive_index": 3.13, "principal_refractive_indices": [3.129, 3.129, 3.13], "birefringence": 0.001, "reflectance_below_the_gap": 0.266, "electronic_polarisability_Å3_per_formula_unit": 18.0, "static_permittivity_tensor": [[12.3, 0, 0], [0, 12.3, 0], [0, 0, 12.1]], "electronic_permittivity_tensor": [[9.79, 0, 0], [0, 9.79, 0], [0, 0, 9.79]], "born_charges_e": [{"site": "In", "mean": 2.49, "tensor": [[2.43, 0, 0], [0, 2.43, 0], [0, 0, 2.62]]}, {"site": "Al", "mean": 2.19, "tensor": [[2.26, 0, 0], [0, 2.26, 0], [0, 0, 2.04]]}, {"site": "As", "mean": -2.34, "tensor": [[-2.48, 0, 0], [0, -2.2, 0], [0, 0, -2.33]]}], "infrared_active_frequencies_cm-1": [75, 208, 219, 340, 354], "permittivity_that_each_adds": [0.22, 0.46, 0.61, 0.83, 0.31], "other_optical_frequencies_cm-1": [208], "highest_polar_longitudinal_frequency_cm-1": 371}, "structure": {"cell": {"a": 4.144, "c": 5.875}, "sites": [["In", "1a", 0, 0, 0], ["Al", "1c", 0.5, 0.5, 0.5], ["As", "2g", 0, 0.5, 0.2714]], "relaxed_in": "r²SCAN+rVV10", "starting_structure": "a calculated one, made by putting other elements into a structure from the Materials Project or the Crystallography Open Database and relaxing it with the learned potential PET-OMat"}, "ground_state": {"method": "r²SCAN+rVV10", "program": "dft", "energy_above_hull_meV_per_atom": 12, "magnetic_order": "none"}, "notes_on_the_results": {"notes": ["The least direct gap is only 1.24 eV in r²SCAN, whose gaps are usually too narrow, so the electronic permittivity and the figures that follow from it may be too large. In our tests r²SCAN's ε∞ was 7% above measurement in GaAs, but 29% in Cu₂O, whose band edge has d states.", "Of the 2.42 that the ions add to the mean permittivity, 0.83 comes from the vibration at 340 cm⁻¹ (kinetic energy 73% Al and 27% As), 0.61 from that at 219 cm⁻¹ (67% As and 33% In) and 0.46 from that at 208 cm⁻¹ (60% In and 37% As). The lowest vibration that adds 0.1 or more is at 75 cm⁻¹ (55% As, 28% In and 18% Al), and adds 0.22. The polar vibrations' mean frequency, weighted by what each adds and taken over inverse squares, is 184 cm⁻¹.", "The lowest optical vibration's kinetic energy is 55% As, 28% In and 18% Al, and the highest one's 88% Al and 12% As.", "The remaining notes are on the crystal's structure and ground state.", "Another structure of this formula, one from Alexandria in space group I-42d, lies 12 meV per atom below the crystal."]}, "run_times": {"this_property": ["r²SCAN+rVV10 finite-difference Γ-point phonons with their ground state (4 atoms, 216 k-points): 14 s on 16 vCPUs (AMD EPYC).", "r²SCAN DFPT permittivity and Born charges with their ground state (4 atoms, 216 k-points, 1,000-point k-mesh for the density and further k-points of its own for the field's response): 91 s on 4 vCPUs (AMD EPYC).", "Together these used 9.8 vCPU-minutes."]}}